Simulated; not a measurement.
{"formula": "Ti3MoGa2C2", "space_group": "P3m1", "property": "relaxed structure and formation energy", "method": {"name": "r²SCAN", "program": "dft", "known_error": "On alloys and other crystals with few anions or none in our tests, it missed measured formation enthalpies by 0.05 eV per atom and volumes by 1.5% on average. Its competing phases and elements may have used any of our builds. Put on one zero, their energies agreed within 0.13 meV per atom in nine of ten, but about one magnetic run in fifty ended in another state."}, "notes": ["A learned potential took the relaxation's first steps, and DFT finished it. No distortion of lower symmetry was looked for, except any that an order of spins or orbitals brings, so the crystal may be unstable against one.", "The hull is built from a list of measured and predicted phases of these elements, in the same method. Most of those were relaxed by a learned potential and then loosely by DFT, which in a few left the potential's cell as it was.", "In our tests the cohesive energies of 22 transition metals missed by 0.4 eV per atom on average, and a compound carries its elements' errors in proportion.", "The states at the Fermi level are averaged over about 0.1 eV.", "A label such as Ti1 counts that element's sites, in the structure's order.", "The formation energy is relative to ω-Ti (lower in r²SCAN than its usual form), bcc Mo, α-Ga and graphite.", "Our list of phases has no other structure of this formula, so none was compared."], "structure": {"cell": {"a": 3.053, "c": 13.294}, "sites": [["Ti", "1a", 0, 0, 0], ["Ti", "1a", 0, 0, 0.3287], ["Ti", "1b", "1/3", "2/3", 0.5016], ["Mo", "1b", "1/3", "2/3", 0.8264], ["Ga", "1a", 0, 0, 0.665], ["Ga", "1b", "1/3", "2/3", 0.1642], ["C", "1c", "2/3", "1/3", 0.4145], ["C", "1c", "2/3", "1/3", 0.9155]], "relaxed_in": "r²SCAN", "before_relaxation": {"source": "a calculated one from the Open Quantum Materials Database", "space_group": "P3m1", "cell": {"a": 3.063, "c": 13.327}, "sites": [["Ti", "1a", 0, 0, 0], ["Ti", "1a", 0, 0, 0.3278], ["Ti", "1b", "1/3", "2/3", 0.5005], ["Mo", "1b", "1/3", "2/3", 0.8263], ["Ga", "1a", 0, 0, 0.6638], ["Ga", "1b", "1/3", "2/3", 0.1637], ["C", "1c", "2/3", "1/3", 0.4136], ["C", "1c", "2/3", "1/3", 0.9149]]}}, "values": {"formation_energy_eV_per_atom": -0.717, "energy_above_hull_meV_per_atom": 24, "cohesive_energy_eV_per_atom": 5.79, "band_gap_eV": 0.0, "states_at_fermi_level_per_eV_per_atom": 0.24, "unenhanced_sommerfeld_coefficient_mJ_per_K2_per_mol_of_atoms": 0.57, "density_g_per_cm3": 6.24, "volume_Å3_per_atom": 13.41, "magnetic_order": "none", "dimensions_of_bonding": 3, "is_polar": true, "nearest_neighbours_Å": {"Ti–C": 2.09, "Mo–C": 2.12, "Mo–Ga": 2.78, "Ti–Ga": 2.8}, "neighbours": {"Ti1": "3 C at 2.09 Å, 3 Ga at 2.81 Å, 3 Mo at 2.90 Å and 6 Ti at 3.05 Å", "Ti2 and Ti3": "3 C at 2.10 to 2.11 Å, 3 Ga at 2.80 to 2.81 Å and 9 Ti at 2.90 to 3.05 Å", "Mo": "3 C at 2.12 Å, 3 Ga at 2.78 Å, 3 Ti at 2.90 Å and 6 Mo at 3.05 Å", "Ga1": "3 Mo at 2.78 Å, 3 Ti at 2.80 Å and 6 Ga at 3.05 Å [anticuboctahedron]", "Ga2": "6 Ti at 2.81 Å and 6 Ga at 3.05 Å [anticuboctahedron]", "C1": "6 Ti (3 at 2.10 and 3 at 2.11 Å) [CTi₆ octahedron, angles 87 to 93°]", "C2": "3 Ti at 2.09 Å and 3 Mo at 2.12 Å [CTi₃Mo₃ octahedron, angles 87 to 94°]"}, "lowest_mixture_of_other_formulas": [{"formula": "Ti3GaC2", "space_group": "P6_3/mmc", "share_of_atoms": 0.75, "formation_energy_eV_per_atom": -0.925, "structure_is_by_analogy": true}, {"formula": "MoGa2", "space_group": "Cmcm", "share_of_atoms": 0.15, "formation_energy_eV_per_atom": -0.184, "structure_is_from": "Alexandria"}, {"formula": "Mo3Ga", "space_group": "Pm-3n", "share_of_atoms": 0.1, "formation_energy_eV_per_atom": -0.187, "structure_is_from": "the Materials Project"}], "energy_above_that_mixture_meV_per_atom": 24}, "notes_on_the_results": {"notes": ["Through its 3 C, Ti1 shares edges with 3 Mo, and corners with 6 Ti (Ti–C–Ti 94°) and 3 Mo. Through their 3 C, Ti2 and Ti3 each share edges with 3 Ti, and corners with 9 Ti (Ti–C–Ti 93 to 180°). Through its 3 C, Mo shares edges with 3 Ti, and corners with 3 Ti and 6 Mo (Mo–C–Mo 92°). That count leaves out Ga.", "No lower state came from starting with parallel or opposed spins.", "Its electrons could fill whole bands, but these overlap the next by at least 1.21 eV."]}, "run_times": {"relaxation_and_ground_state": ["The learned potential PET-MAD, first guess at the structure, which DFT may not use (8 atoms): 14 s on 4 vCPUs (Intel Xeon).", "r²SCAN single point, 8 runs (8 atoms): from 9 s (432 k-points, light settings) to 33 s (972 k-points) on 4 vCPUs, summing to 2.1 min.", "r²SCAN single point, 3 runs (16 atoms, spin-polarised, light settings): from 12 s (225 k-points) to 29 s (288 k-points) on 16 vCPUs (AMD EPYC), summing to 66 s.", "r²SCAN relaxation (8 atoms, 432 k-points, 5 steps): 10 s on 16 vCPUs (AMD EPYC).", "r²SCAN single point with band energies (8 atoms, 441 k-points, bands at 192 k-points): 24 s on 4 vCPUs (AMD EPYC).", "Together these used 31 vCPU-minutes."]}}